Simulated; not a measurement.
{"formula": "In6SnI8", "space_group": "R-3", "property": "relaxed structure and formation energy", "method": {"name": "r²SCAN+rVV10", "program": "our DFT code"}, "notes": ["A learned potential took the relaxation's first steps, and DFT finished it. No distortion of lower symmetry was looked for, except any that an order of spins or orbitals brings, so the crystal may be unstable against one.", "The values with spin–orbit coupling rest on a further run, with no atom moved. All the others leave it out. In our tests on six compounds, our DFT code and VASP differed by 0.01 eV per atom on average in the coupling's effect on the formation energy.", "The hull is built from a list of measured and predicted phases of these elements, in the same method. Most of those were relaxed by a learned potential and then loosely by DFT, which in a few left the potential's cell as it was.", "A label such as I1 counts that element's sites, in the structure's order.", "The formation energy is relative to fcc In, grey Sn and solid I₂.", "Our list of phases has no other structure of this formula, so none was compared.", "The gap of a halide in r²SCAN+rVV10 is typically 25 to 35% too narrow, by our tests."], "values": {"formation_energy_eV_per_atom": -0.471, "energy_above_hull_meV_per_atom": 51, "cohesive_energy_eV_per_atom": 2.54, "band_gap_eV": 2.12, "gap_is_direct": false, "least_direct_gap_eV": 2.14, "density_g_per_cm3": 4.97, "volume_Å3_per_atom": 40.6, "magnetic_order": "none", "formation_energy_with_spin_orbit_eV_per_atom": -0.453, "band_gap_with_spin_orbit_eV": 2.03, "least_direct_gap_with_spin_orbit_eV": 2.03, "dimensions_of_bonding": 3, "is_polar": false, "nearest_neighbours_Å": {"Sn–I": 3.15, "In–I": 3.31}, "neighbours": {"In": "7 I at 3.31 to 3.78 Å and 1 In at 3.70 Å", "Sn": "6 I at 3.15 Å [SnI₆ octahedron]", "I1": "6 In (3 at 3.31 and 3 at 3.70 Å)", "I2": "1 Sn at 3.15 Å and 5 In at 3.43 to 3.78 Å"}, "lowest_mixture_of_other_formulas": [{"formula": "InI", "space_group": "Cmcm", "share_of_atoms": 0.8, "formation_energy_eV_per_atom": -0.522, "structure_is_from": "the Materials Project"}, {"formula": "SnI2", "space_group": "P3m1", "share_of_atoms": 0.2, "formation_energy_eV_per_atom": -0.523, "structure_is_by_analogy": true}], "energy_above_that_mixture_meV_per_atom": 51}, "structure": {"cell": {"a": 10.32, "c": 19.81}, "sites": [["In", "18f", 0.019, 0.3952, 0.9285], ["Sn", "3a", 0, 0, 0], ["I", "6c", 0, 0, 0.3267], ["I", "18f", 0.0036, 0.2519, 0.091]], "relaxed_in": "r²SCAN+rVV10", "before_relaxation": {"source": "a calculated one from the Alexandria database", "space_group": "R-3", "cell": {"a": 10.524, "c": 20.267}, "sites": [["In", "18f", 0.0253, 0.395, 0.9293], ["Sn", "3a", 0, 0, 0], ["I", "6c", 0, 0, 0.3311], ["I", "18f", 0.0053, 0.2524, 0.0889]]}}, "notes_on_the_results": {"notes": ["Through its 7 I, In shares faces with 3 In and 1 Sn, edges with 7 In, and corners with 6 In and 2 Sn. Through its 6 I, Sn shares faces with 6 In, and corners with 12 In.", "No moments survive from a start with parallel spins.", "The band gap is indirect, from a point near k = (0.45, 0.18, 0.09) to a point near k = (0.38, 0.31, 0.21). At their nearest, the two edges' k-points lie 0.09 Å⁻¹ apart. The least direct gap lies at a point near k = (0.44, 0.24, 0.18). Here k is in the reciprocal axes of the conventional cell."], "on_the_method": {"known_error": "On compounds with a large volume per atom in our tests, it missed measured formation enthalpies by 0.06 eV per atom and volumes by 1.7% on average. Its competing phases and elements may have used any of our builds. Put on one zero, their energies agreed within 0.13 meV per atom in nine of ten, but about one magnetic run in fifty ended in another state."}}, "run_times": {"relaxation_and_ground_state": ["The learned potential PET-MAD, first guess at the structure, which DFT may not use (15 atoms): 15 s on 4 vCPUs (AMD EPYC).", "Our DFT code, r²SCAN+rVV10 single point (15 atoms, 3×3×3 k-mesh, spin-polarised): 11 s on 16 vCPUs (Intel Xeon).", "Our DFT code, r²SCAN+rVV10 single point (15 atoms, 16 k-points): 14 s on 4 vCPUs (Intel Xeon).", "Our DFT code, r²SCAN+rVV10 relaxation, 2 runs (15 atoms): 11 s (81 k-points, 2 steps) and 15 s (3×3×3 k-mesh, 7 steps) on 16 vCPUs (Intel Xeon).", "Our DFT code, r²SCAN+rVV10 single point with band energies, 3 runs (15 atoms, 3×3×3 k-mesh): from 13 s (bands at 30 k-points) to 46 s (bands at 75 k-points) on 16 vCPUs (Intel Xeon), summing to 81 s.", "Our DFT code, r²SCAN+rVV10+SOC single point with band energies (15 atoms, 16 k-points, bands at 12 k-points): 30 s on 16 vCPUs (Intel Xeon).", "Together these used 41 vCPU-minutes."]}}